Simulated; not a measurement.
{"formula": "CaGeN2", "space_group": "I-42d", "property": "infrared spectrum", "method": {"name": "r²SCAN, from the harmonic vibrations at Γ and the Born charges", "program": "dft", "known_error": "In our tests of r²SCAN on 200 measured infrared and Raman lines of 41 crystals, half of the frequencies were within 1.6% and nine in ten within 7%, soft ones worst, but no intensity was compared with a measurement."}, "notes": ["By symmetry, the optical modes are A1 + 3B1, seen in Raman spectra alone; 3B2 + 6E, seen in both Raman and infrared spectra; and 2A2, seen in neither.", "The lines are at their harmonic, transverse frequencies. Stability away from Γ wasn't calculated. Intensities are areas, averaged over directions and for a mole of the formula as it's written. A relative one has the largest as 100, and is null where symmetry forbids the line. Brackets give the direction of the field that is absorbed. Only the main shares of the kinetic energy are given. A line with no motion named may still stretch bonds.", "The remaining notes are on the crystal's structure and ground state.", "A real form can lie above another if it is made at high pressure or temperature. DFT can also misrank two forms, as r²SCAN puts rutile above anatase, and hcp Co above bcc.", "The gap in r²SCAN is typically 20 to 30% too narrow, by our tests."], "caution": "The crystal's structure or ground state is in some doubt; see the notes after the results.", "structure": {"cell": {"a": 5.419, "c": 7.157}, "sites": [["Ca", "4a", 0, 0, 0], ["Ge", "4b", 0, 0, 0.5], ["N", "8d", 0.3295, 0.25, 0.125]], "relaxed_in": "r²SCAN", "starting_structure": "a calculated one from the Materials Project"}, "values": {"infrared_active_lines": 9, "strongest_line_cm-1": 559, "its_intensity_km_per_mol": 1957, "total_intensity_km_per_mol": 4073, "highest_polar_longitudinal_frequency_cm-1": 822, "lines": [{"frequency_cm-1": 145, "symmetry": "B2 (∥ c)", "relative_intensity": 12, "raman_active": true, "kinetic_energy": "Ca 71%, Ge 16%"}, {"frequency_cm-1": 189, "symmetry": "B1", "relative_intensity": null, "raman_active": true, "kinetic_energy": "Ca 100%"}, {"frequency_cm-1": 239, "symmetry": "E (⊥ c)", "relative_intensity": 10, "raman_active": true, "kinetic_energy": "Ca 63%, Ge 28%"}, {"frequency_cm-1": 262, "symmetry": "E (⊥ c)", "relative_intensity": 0, "raman_active": true, "kinetic_energy": "Ca 79%, N 17%"}, {"frequency_cm-1": 287, "symmetry": "E (⊥ c)", "relative_intensity": 3, "raman_active": true, "kinetic_energy": "N 71%, Ca 24%"}, {"frequency_cm-1": 303, "symmetry": "E (⊥ c)", "relative_intensity": 9, "raman_active": true, "kinetic_energy": "Ge 84%"}, {"frequency_cm-1": 304, "symmetry": "B1", "relative_intensity": null, "raman_active": true, "kinetic_energy": "Ge 98%"}, {"frequency_cm-1": 330, "symmetry": "A2", "relative_intensity": null, "raman_active": false, "kinetic_energy": "N 100%"}, {"frequency_cm-1": 355, "symmetry": "B2 (∥ c)", "relative_intensity": 27, "raman_active": true, "kinetic_energy": "N 73%, Ge 26%"}, {"frequency_cm-1": 541, "symmetry": "A1", "relative_intensity": null, "raman_active": true, "kinetic_energy": "N 100%"}, {"frequency_cm-1": 559, "symmetry": "E (⊥ c)", "relative_intensity": 100, "raman_active": true, "kinetic_energy": "N 78%, Ge 21%", "motion": "stretches Ge–N"}, {"frequency_cm-1": 623, "symmetry": "B1", "relative_intensity": null, "raman_active": true, "kinetic_energy": "N 98%"}, {"frequency_cm-1": 703, "symmetry": "B2 (∥ c)", "relative_intensity": 19, "raman_active": true, "kinetic_energy": "N 94%", "motion": "stretches Ge–N"}, {"frequency_cm-1": 752, "symmetry": "E (⊥ c)", "relative_intensity": 27, "raman_active": true, "kinetic_energy": "N 94%", "motion": "stretches Ge–N"}, {"frequency_cm-1": 785, "symmetry": "A2", "relative_intensity": null, "raman_active": false, "kinetic_energy": "N 100%", "motion": "stretches Ge–N"}]}, "ground_state": {"method": "r²SCAN", "program": "dft", "energy_above_hull_meV_per_atom": 7, "magnetic_order": "none"}, "notes_on_the_results": {"notes": ["The Born charges, as means over directions and each element's atoms, are 2.38 for Ca, 3.13 for Ge and −2.75 for N.", "The remaining notes are on the crystal's structure and ground state.", "The crystal lies 7 meV per atom above another structure of this formula, one from our own calculations in space group Pca2_1."]}, "run_times": {"this_property": ["r²SCAN DFPT Γ-point phonons, permittivity and Born charges with their ground state (8 atoms, 5×5×5 k-mesh, 5×5×5 k-mesh for the density and further k-points of its own for the field's response): 15 s on 16 vCPUs (AMD EPYC)."]}}